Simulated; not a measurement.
{"material": "amorphous Sn₅₈Zn₂₇W₁₅ oxide", "family": "amorphous oxide semiconductors", "design": {"base": "Sn", "second": "Zn", "second_percent": 27, "third": "W", "third_percent": 15, "fourth": null, "fourth_percent": 0}, "nominal_atomic_percent": {"O": 65.28, "Sn": 20.14, "W": 5.21, "Zn": 9.38}, "method": "The learned potential PET-MAD-S 1.6 cooled 6 melts of about 99 atoms (starting temperature 3200 to 3400 K) at 70 to 76 K/ps, with its pressure corrected to DFT's, to 45% of their starting temperature, and then to 300 K in a few ps. r²SCAN+rVV10 then relaxed each glass's atoms and volume at 0 K. Springs kept the hot anions from pairing. So fast a quench leaves more disorder than a real glass has, and the composition may really crystallise or unmix. VASP then calculated the cells in r²SCAN+rVV10 at one k-point, without spin. A cell counts as relaxed if no force is over 0.15 eV/Å. A learned potential proposes how the ions follow a strain or a field, and directions in which it slides are pinned. That can leave one cell's modulus a fifth too high. The moduli are Voigt's averages, an upper bound. Neighbours are counted within 1.32 times the cation's usual distance to its three nearest anions, and their means are over the cations. The mean bond length averages each kind of bond's median. The formation energy is from the elements' crystals and molecules, whose runs had their own cutoff and k-meshes, with no correction. The electrons' responses are plain r²SCAN's. ε∞ is from our DFT code, by perturbation theory on a 3×3×3 mesh, with the cells as VASP had relaxed them. The ions' part of κ is VASP's, with Born charges from a finite field at one k-point. The spectrum is VASP's, of independent electrons on a 3×3×3 mesh, with the empty bands raised by HSE06's shift. Tauc's line is fitted where α is 30,000 to 200,000 per cm, and no gap is given where it ends well below the cells' lowest transitions. The index is at 633 nm, from our DFT code's ε∞, with that spectrum's dispersion.", "check_against_measurements": {"summary": "Against measurements on dense films and bulk glasses of oxides and oxynitrides, this method's mean error, and its root-mean-square error in a change, were: density 1% low and 5% (45 cases); Young's modulus 18% low and 21% (29 cases); index 1% high and 3% (34 cases); dielectric constant κ 3% low and 37% (76 cases); Tauc gap 13% low and 23% (31 cases, and 1 with no value). Over amorphous materials of all sorts, they were 1% high and 2% for 50 bond lengths, and 1% high and 13% for 53 coordination numbers. No formation energy or thermal conductivity was compared. Those cases had ε∞ from VASP's finite field at one k-point, so the index and κ with our DFT code's ε∞ haven't been compared with measurements.", "properties": {"density": {"bar": "met", "least_change_taken_as_resolved": "12%"}, "Young's modulus": {"bar": "missed, with an error in a change of 21% (23% among films), against a bar of 11% and 64% for predicting no change", "least_change_taken_as_resolved": "26%"}, "refractive index": {"bar": "missed, with an error in a change of 4.1% among films, against a bar of 3.5% and 19% for predicting no change", "least_change_taken_as_resolved": "7%"}, "dielectric constant κ": {"bar": "missed, with an error in a change of 37% (45% among films), against a bar of 15% and 90% for predicting no change", "least_change_taken_as_resolved": "57%"}, "mean bond length": {"bar": "missed, with an error in a change of 2.7% among films, against a bar of 2% and 22% for predicting no change", "least_change_taken_as_resolved": "4%"}, "mean coordination number": {"bar": "missed, with an error in a change of 13% (15% among films), against a bar of 10% and 69% for predicting no change", "least_change_taken_as_resolved": "17%"}}}, "density_g_per_cm3": {"mean": 6.476, "standard_error": 0.051, "cells": 6}, "youngs_modulus_gpa": {"mean": 103.53, "standard_error": 6.141, "cells": 6}, "refractive_index": {"mean": 2.112, "standard_error": 0.017, "cells": 4}, "static_dielectric_constant": {"mean": 15.704, "standard_error": 0.595, "cells": 4}, "tauc_gap_ev": {"mean": 3.089, "standard_error": 0.064, "cells": 4}, "mean_coordination": {"mean": 5.449, "standard_error": 0.048, "cells": 6}, "mean_bond_length_angstrom": {"mean": 2.019, "standard_error": 0.003, "cells": 6}, "formation_energy_ev_per_atom": {"mean": -1.812, "standard_error": 0.007, "cells": 6}, "reuss_lower_bound_on_youngs_modulus_gpa": 90.75, "neighbours": {"O": {"Sn": {"number": 1.789, "median_distance_angstrom": 2.061}, "W": {"number": 0.44, "median_distance_angstrom": 1.866}, "Zn": {"number": 0.671, "median_distance_angstrom": 2.005}}, "Sn": {"O": {"number": 5.8, "median_distance_angstrom": 2.061}}, "W": {"O": {"number": 5.516, "median_distance_angstrom": 1.866}}, "Zn": {"O": {"number": 4.661, "median_distance_angstrom": 2.005}}}, "spectrum": {"note": "Near and below the gap it includes the defect states that so fast a quench leaves.", "photon_energy_ev": [2.1, 2.6, 3.1, 3.6, 4.1, 4.6, 5.1, 5.6, 6.1], "epsilon_2": [0.0, 0.006, 0.095, 0.303, 0.753, 1.276, 2.097, 2.683, 3.11]}, "notes_on_the_results": {"remarks": ["HSE06's highest filled and lowest empty levels at Γ, which may be a defect's, lie 2.80, 2.50, 2.90, 2.78 eV apart in the cells. It puts the six levels on each side of the gap 1.15 eV further apart, on average, than r²SCAN does.", "Tauc's line is fitted to the cells' mean r²SCAN spectrum of independent electrons, raised by that much, where α is 30,000 to 200,000 cm⁻¹. α first reaches 10,000 cm⁻¹ at 3.30 eV and 100,000 cm⁻¹ at 4.45 eV.", "The cells' own indices are 2.064, 2.115, 2.128, 2.142, and those cells' mean density is 6.498 g/cm³."]}, "run_times": ["r²SCAN response to a field in our DFT code, 4 runs (98 to 102 atoms): 28 to 39 s each on one H100."]}